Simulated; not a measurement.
{"formula": "Rb3YF6", "space_group": "I4/mmm", "property": "electric field gradients and quadrupole couplings", "method": {"name": "r²SCAN", "program": "dft", "known_error": "In our tests on 74 crystals, 83 quadrupole couplings of various elements lay typically 10% from the measured ones, and within 25% four times in five, though small ones can be far off."}, "notes": ["The gradients are for atoms at rest. Vzz is the tensor's principal value of largest size. A coupling is the size of eQVzz/h, for the isotope's tabulated quadrupole moment Q (Stone, IAEA, INDC(NDS)-0833, 2021). A site's number counts its element's sites in the structure's order.", "The remaining notes are on the crystal's structure and ground state.", "A real form can lie above another if it is made at high pressure or temperature. DFT can also misrank two forms, as r²SCAN puts rutile above anatase, and hcp Co above bcc.", "The gap of a halide in r²SCAN is typically 25 to 35% too narrow, by our tests."], "structure": {"cell": {"a": 6.993, "c": 9.604}, "sites": [["Rb", "2a", 0, 0, 0], ["Rb", "4d", 0, 0.5, 0.25], ["Y", "2b", 0, 0, 0.5], ["F", "4e", 0, 0, 0.2707], ["F", "8j", 0.1927, 0.5, 0]], "relaxed_in": "r²SCAN", "starting_structure": "a calculated one from the Materials Project"}, "values": {"sites": {"Rb1": {"Vzz_1e21_V_per_m2": -12.6, "asymmetry": 0.0, "Vzz_axis": "along c (towards a neighbouring F)", "isotope": "87Rb", "quadrupole_coupling_size_MHz": 40.7, "highest_NQR_line_MHz": 20.4}, "Rb2": {"Vzz_1e21_V_per_m2": -12.2, "asymmetry": 0.0, "Vzz_axis": "along c", "isotope": "87Rb", "quadrupole_coupling_size_MHz": 39.3, "highest_NQR_line_MHz": 19.6}, "Y": {"Vzz_1e21_V_per_m2": 4.83, "asymmetry": 0.0}, "F1": {"Vzz_1e21_V_per_m2": -0.141, "asymmetry": 0.0}, "F2": {"Vzz_1e21_V_per_m2": -1.25, "asymmetry": 0.39}}}, "ground_state": {"method": "r²SCAN", "program": "dft", "energy_above_hull_meV_per_atom": 113, "magnetic_order": "none"}, "notes_on_the_results": {"notes": ["The remaining notes are on the crystal's structure and ground state.", "Another structure of this formula, one built by analogy with a form of K₃YF₆, in space group P2_1/c, lies 103 meV per atom below the crystal."]}, "run_times": {"this_property": ["r²SCAN single point with electric field gradients (10 atoms, 192 k-points): 10 s on 4 vCPUs (AMD EPYC)."]}}